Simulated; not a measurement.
{"formula": "Co3Ni", "space_group": "Pmm2", "property": "magnetocrystalline anisotropy and orbital moments", "method": {"name": "r²SCAN with spin–orbit coupling, in the projected form, by second variation, summed by tetrahedra", "program": "dft", "known_error": "On 20 ferromagnetic metals in our tests, given their measured structures and orders, it had the measured easy direction for 16 and the anisotropy constant within a factor of two for 10, but another order can reverse its sign. r²SCAN has no unique form for spins that can tilt. On 60 random magnets with small cells, in the DFT code but with smearing, older PAW data and coarser k-meshes, the spin–orbit part in its multicollinear form, which we trust less, differed from the projected form's by a median of 21%, and had the other sign for 6. In the projected form, second variation came within 10% of self-consistent runs for 56 of the 58 of those that had both."}, "notes": ["The anisotropy field is 2K/M, the magnetic hardness is √(K/μ₀M²), and the bound on the energy product is for a coercivity as large as that field.", "The anisotropy is for 0 K, and includes the dipolar energy. We haven't tested the orbital moments against measurements.", "An element's sites are numbered as they come in the structure.", "The remaining notes are on the crystal's structure and ground state.", "r²SCAN puts the magnetic metals Cr, Fe and Co too low in energy beside many of their compounds, so one that has been made can seem unstable, most of all where that element is among its competing phases.", "r²SCAN can give a metal moments that are too large, or that the real one lacks, and can choose the wrong order."], "caution": "The crystal's structure or ground state is in some doubt; see the notes after the results.", "structure": {"cell": {"a": 2.459, "b": 4.004, "c": 4.307}, "sites": [["Co", "1a", 0, 0, 0], ["Co", "1b", 0, 0.5, 0.328], ["Co", "1c", 0.5, 0, 0.5003], ["Ni", "1d", 0.5, 0.5, 0.8305]], "relaxed_in": "r²SCAN", "starting_structure": "a calculated one from the Alexandria database"}, "values": {"anisotropy_constant_MJ_per_m3": 0.44, "anisotropy_energy_meV_per_magnetic_atom": 0.029, "easy_axis": "b", "hard_axis": "a", "direction_is_clear_of_the_k_point_error": true, "anisotropy_field_T": 0.66, "magnetic_hardness_parameter": 0.44, "bound_on_the_energy_product_kJ_per_m3": 539, "spin_magnetisation_T": 1.68, "orbital_moments_μB": {"spins along b": {"Co1": 0.079, "Co2": 0.08, "Co3": 0.082, "Ni": 0.047}, "spins along c": {"Co1": 0.076, "Co2": 0.077, "Co3": 0.079, "Ni": 0.042}}}, "ground_state": {"method": "r²SCAN", "program": "dft", "energy_above_hull_meV_per_atom": 22, "magnetic_order": "ferromagnetic"}, "notes_on_the_results": {"notes": ["Spin–orbit coupling is added to the collinear state by second variation. In r²SCAN the spin moments within atomic spheres are Co1 1.97, Co2 1.94, Co3 1.92, Ni 0.80 μB. The magnetic atoms are taken to be those of Co1, Co2, Co3 and Ni.", "The easiest direction is b. Spins along c cost 0.0294 meV per magnetic atom more, and along a, the hardest, 0.0412. The barrier between the first two is K = 0.44 MJ/m³, to within about 0.07 from the k-points and how they are summed.", "In meV per magnetic atom, the energy along c less that along b is made of +0.0342 from spin–orbit coupling in second variation with smearing, −0.0054 from removing the smearing and +0.0006 from the dipolar fields between the atoms (without a sample's shape). Half the change in each element's spin–orbit energy is Co +0.0034, Ni +0.0301. That splits what two elements cause together equally between them, and would add up to the first part if second order were exact.", "Orbital moments are means over a site's atoms, projected on orthogonalised (Löwdin) atomic orbitals, in second variation, and positive where parallel to the atom's spin.", "The dipolar part is summed over the spin density of the run without spin–orbit coupling. It leaves out each atom's field on itself, taking an atom to be all the points that lie nearest to it. With touching spheres as the atoms, it would be +0.0007 meV per magnetic atom, in place of +0.0006.", "In its projected form, r²SCAN sees the spin density only along the direction that is being tested, so a tilt of the spins away from that direction has no exchange field.", "The finest k-mesh has 27,648 points. The directions' energies are summed on it by tetrahedra, which have no smearing but converge more slowly with the k-mesh. The density, the spin and orbital moments and the elements' shares have a Gaussian smearing of 0.1 eV. The PAW data and the cutoff, of 561 eV, are the defaults of the DFT code.", "The remaining notes are on the crystal's structure and ground state.", "The crystal lies 22 meV per atom above another structure of this formula, one from the Materials Project in space group P6_3/mmc."]}, "run_times": {"this_property": ["r²SCAN single point (4 atoms, 1,024 k-points, spin-polarised): 22 s on 4 vCPUs (Intel Xeon).", "NumPy and SciPy, dipolar sum over the spin density: 2 s on 4 vCPUs (Intel Xeon).", "r²SCAN single point with force-theorem magnetic anisotropy, continued from the converged state, 2 runs (4 atoms, 1,024 k-points, spin-polarised): 3.0 min (8,192-point k-mesh for the non-self-consistent bands) and 7.8 min (27,648-point k-mesh for the non-self-consistent bands) on 4 vCPUs (Intel Xeon).", "Together these used 45 vCPU-minutes."]}}